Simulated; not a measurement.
{"formula": "Y10Ga3Sb3", "space_group": "P-62m", "property": "surface energy and work function", "of": {"face": "(1 0 -1 1)", "terminations": ["Y, with Y at 0.10 Å and Ga at 0.75 Å beneath it as cut", "YSb, with YGa at 0.49 Å beneath it as cut"]}, "method": {"name": "r²SCAN on a slab", "program": "dft", "known_error": "In our r²SCAN tests on four faces of Fe and Ni, work functions were 0.25 to 1.0 eV too low, and Fe's mean surface energy matched measurement; other magnets' are untested."}, "notes": ["The slab was started in the crystal's magnetic order, and no other was tried at the face.", "The surface stress is rough: in our test on one face of a metal, it went from 0.8 to 1.9 N/m with the mesh and the thickness.", "The slab's two sides differ, so its energy and stress are their means, and any pair of numbers is in the order of the terminations.", "The slab is bare and stoichiometric. A learned potential (PET-OMat) chose its cut and starting positions, from which r²SCAN relaxed it, with its middle held. A reconstruction may have been missed, and no other thickness was tried.", "The values leave out spin–orbit coupling."], "caution": "The crystal's structure or ground state is in some doubt; see the notes after the results.", "structure": {"cell": {"a": 8.756, "c": 6.529}, "sites": [["Y", "3f", 0.2408, 0, 0], ["Y", "3g", 0.7604, 0, 0.5], ["Y", "4h", "1/3", "2/3", 0.2399], ["Ga", "3f", 0.6069, 0, 0], ["Sb", "3g", 0.3967, 0, 0.5]], "relaxed_in": "r²SCAN", "starting_structure": "a calculated one from the Alexandria database", "slab": {"atoms": 48, "thickness_A": 14.8, "surface_cell": {"a": 8.76, "b": 10.92, "gamma": 66.4}}}, "values": {"mean_surface_energy_J_per_m2": 1.15, "work_function_eV": [2.98, 3.39], "mean_tensile_surface_stress_averaged_over_directions_N_per_m": 1.1, "outer_atoms_move_out_from_slab_middle_A": [{"Y": -0.35}, {"Y": 0.04, "Sb": -0.01}]}, "ground_state": {"method": "r²SCAN", "program": "dft", "energy_above_hull_meV_per_atom": 2, "magnetic_order": "ferromagnetic", "kind_of_order_is_decided_in_this_method": false}, "notes_on_the_results": {"notes": ["The cut breaks 20.5 Y–Y (3.13 to 3.88 Å), 10.3 Y–Sb (3.03 to 3.54 Å) and 9.1 Y–Ga (3.01 to 3.53 Å) bonds per nm², for the two new faces together.", "Another cut of this face gives 1.14 J/m², as the mean of its two sides.", "Another cut of this face gives 1.13 J/m².", "The remaining notes are on the crystal's structure and ground state.", "The magnetic order is undecided, since the lowest states are too close to rank with confidence. DFT often gives a metal weak moments that the real one lacks, so this one's may not be real."]}, "run_times": {"this_property": ["The learned potential PET-OMat, first guess at the structure, which DFT may not use (16 atoms): 11 s on 4 vCPUs (AMD EPYC).", "The learned potential PET-OMat, screening and relaxations of candidate slabs, 3 runs (at most 96 atoms): from 50 s (1 face) to 4.7 min (12 faces) on 16 vCPUs (AMD EPYC), summing to 7.4 min.", "r²SCAN relaxation in a fixed cell, 4 runs (spin-polarised, cell with vacuum): from 2.2 min (32 atoms, 25 k-points, 7 steps) to 34 min (48 atoms, 20 k-points, 5 steps) on 16 vCPUs, summing to 63 min.", "r²SCAN relaxation in a fixed cell (96 atoms, 10 k-points, spin-polarised, cell with vacuum, 6 steps): 28 min on 32 vCPUs (Intel Xeon).", "r²SCAN single point, 8 runs (spin-polarised): from 1.8 min (16 atoms, 490 k-points) to 19 min (48 atoms, 35 k-points, cell with vacuum) on 16 vCPUs (Intel Xeon), summing to 75 min.", "r²SCAN single point (96 atoms, 21 k-points, spin-polarised, cell with vacuum): 35 min on 32 vCPUs (Intel Xeon).", "Together these used 72 vCPU-hours.", "These runs were for 5 cuts of its faces together."]}}